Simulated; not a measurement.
{"formula": "Sc4GeTe3", "space_group": "I4/mmm", "property": "surface energy and work function", "of": {"face": "(0 0 1)", "terminations": ["Sc, with 2 Te at 0.29 Å beneath it as cut", "Sc2GeTe, with Sc at 2.65 Å beneath it as cut"]}, "method": {"name": "r²SCAN on a slab", "program": "dft", "known_error": "In our r²SCAN tests, work functions were 0.2 eV too low on average and up to 0.7 (37 faces of 16 crystals), and five elements' mean surface energies within 21% of measurement; compounds' are untested."}, "notes": ["The surface stress is rough: in our test on one face of a metal, it went from 0.8 to 1.9 N/m with the mesh and the thickness.", "The cut breaks 9.0 Sc–Te (2.94 to 3.23 Å) and 3.0 Sc–Ge (2.64 Å) bonds per nm², for the two new faces together.", "The slab's two sides differ, so its energy and stress are their means, and any pair of numbers is in the order of the terminations.", "The slab is bare and stoichiometric. A learned potential (PET-OMat) chose its cut and starting positions, from which r²SCAN relaxed it, with its middle held. A reconstruction may have been missed, and no other thickness was tried.", "The values leave out spin–orbit coupling."], "caution": "The crystal's structure or ground state is in some doubt; see the notes after the results.", "structure": {"cell": {"a": 5.779, "c": 11.743}, "sites": [["Sc", "4c", 0, 0.5, 0], ["Sc", "4e", 0, 0, 0.2252], ["Ge", "2a", 0, 0, 0], ["Te", "2b", 0, 0, 0.5], ["Te", "4d", 0, 0.5, 0.25]], "relaxed_in": "r²SCAN", "starting_structure": "a calculated one from the Alexandria database", "slab": {"atoms": 24, "thickness_A": 17.6, "surface_cell": {"a": 5.78, "b": 5.78, "gamma": 90.0}}}, "values": {"mean_surface_energy_J_per_m2": 0.52, "work_function_eV": [3.36, 3.58], "mean_tensile_surface_stress_averaged_over_directions_N_per_m": 1.7, "outer_atoms_move_out_from_slab_middle_A": [{"Sc": -0.63}, {"Sc": -0.15, "Ge": 0.0, "Te": 0.15}]}, "ground_state": {"method": "r²SCAN", "program": "dft", "energy_above_hull_meV_per_atom": 49, "magnetic_order": "none"}, "notes_on_the_results": {"notes": ["The remaining notes are on the crystal's structure and ground state.", "Another structure of this formula, one from Alexandria in space group Cmmm, lies 34 meV per atom below the crystal."]}, "run_times": {"this_property": ["The learned potential PET-OMat, first guess at the structure, which DFT may not use (8 atoms): 9 s on 4 vCPUs (AMD EPYC).", "The learned potential PET-OMat, screening and relaxations of candidate slabs, 3 runs (at most 112 atoms): from 45 s (1 face) to 3.5 min (12 faces) on 16 vCPUs (AMD EPYC), summing to 5.0 min.", "r²SCAN relaxation in a fixed cell, 4 runs (cell with vacuum): from 29 s (24 atoms, 49 k-points, 5 steps) to 2.0 min (48 atoms, 21 k-points, 5 steps) on 16 vCPUs, summing to 3.9 min.", "r²SCAN single point, 7 runs: from 20 s (32 atoms, 50 k-points, cell with vacuum) to 69 s (48 atoms, 50 k-points, cell with vacuum) on 16 vCPUs, summing to 4.6 min.", "r²SCAN single point (8 atoms, 1,200 k-points): 90 s on 4 vCPUs (Intel Xeon).", "Together these used 3.7 vCPU-hours.", "These runs were for 4 cuts of its faces together."]}}